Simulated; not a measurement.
{"step": "SiH3CH3* → SiH2CH3* + H*", "covered_by": "Br*, 10 in the cell, or 7.4 a nm²", "face": "Mo₃Si(110)", "about": "Part of a network of reactions for the thermal atomic layer deposition of Mo3Si on itself. The slab was cut from the crystal at rev-vdW-DF2's lattice (a = 4.891 Å), and is 6.7 Å thick, with its lowest 44% of atoms held and Si outermost. In rev-vdW-DF2 it had the lowest surface energy of 15 endings of 5 low-index faces that aren't polar, each in its smallest cell, at chemical potentials midway between those of the film's equilibria with its two neighbouring solids. In rev-vdW-DF2's tests of this slab with Cl, CO and an adatom, a finer k-mesh than the energies' moved an energy of adsorption by up to 0.008 eV (0.5%), a wider cell (where the site was the same) by 0.005 eV (0.3%), and more held layers by 0.05 eV (3.1%), where the percentages are of those energies' mean size.", "method": "Plane-wave PAW DFT in our DFT code. rev-vdW-DF2 made the structures and vibrations, from starts that learned potentials proposed, and r²SCAN+rVV10, optB88-vdW and RPBE are single points on those structures. optB88-vdW is close kin to rev-vdW-DF2, so their agreement shows little. RPBE has no dispersion, so it binds large fragments too weakly, to the slab and to each other. A star marks what is adsorbed. Energies are electronic, with no zero-point energy unless they say so. PET-MAD ran with D3 dispersion. The slab is Mo48Si24, with its lowest 32 atoms held, in a cell of 1.35 nm² by 25 Å, with a dipole correction. Its k-mesh is 2×2 shifted for structures and 3×3 shifted for energies, which are extrapolated from a Gaussian smearing of 0.2 eV. Each energy had a search for lower electronic states. rev-vdW-DF2's also tested for a magnet, and the other methods have spin only where it found one. In a bond or a structure the slab's atoms are marked (s) and the layer's (l), and z is from the slab's highest atom under the layer alone. Atoms count as bonded within 1.22 times the sum of their covalent radii plus 0.1 Å, and hollows of different stacking aren't told apart. Wavenumbers are with the slab held still, so by the reduced mass the stretch of a bond to one of its atoms is too low, by up to about half where that atom is much the lighter. The layer is held still too, so the stretch of a heavy atom's bond to one of its light atoms can be several times too low. The layer's copies are spectators, and whatever the equation names is added to them. Every structure has that same count, which stay whole on the slab but are arranged anew, and its energy is taken against the layer alone, as its own search arranged it, which needn't be the lowest way. What is added can squeeze the spectators into the rest of a small cell, which can cost more than on a wide face at this coverage. Only a metal atom that is added, bare or in a complex, may bond to spectators, and not if one of its ligands is their like. Any other bond to one counts as another species, and so as another step. Whether such a layer would form, or last at a process's temperature, isn't tested here. Each reactant and product is at its lowest found, in a cell of its own with the whole layer. But SiH3CH3* was sought by landing the free molecule, so a lower form may lie behind a barrier. A path may pass through such a form, and the values still count from the given one.", "the_layer_alone_in_rev-vdW-DF2": {"copies_by_their_bonds": {"Br to 1 Mo and 1 Si": 6, "Br to 1 Mo": 2, "Br to 1 Si": 2}}, "search": "The learned potential PET-MAD began 18 scans and 40 guesses with the bonds half made, tried tops in 80 further arrangements of the spectators, and refined the lowest. DFT tried 2 of its lowest paths, and a lower one may exist. Moves between sites, of the spectators too, are taken to be faster than the step.", "known_errors": ["Against 15 barriers of small molecules on Ru, Rh, Ir and NiAl, derived from measurements (three are those of functionals that match molecular beams, one of them RPBE), the mean absolute error was 0.41 eV (46% of the mean size) in rev-vdW-DF2, 0.50 (55%) in r²SCAN+rVV10, 0.35 (39%) in optB88-vdW and 0.16 (18%) in RPBE. On average rev-vdW-DF2 put the 7 from the gas 0.56 eV (77%) too low, the 5 splittings on the surface 0.29 eV (31%) too low and the 3 recombinations 0.28 eV (22%) too high. In rev-vdW-DF2, 29 differences between them of over 0.2 eV (0.87 on average) were 58% off, and 86% had the right sign. So rev-vdW-DF2 missed our pass mark (0.2 eV and 25%, with differences under 50% off and 85% right in sign). RPBE met it. Trends between faces are barely tested. No measured case had a halogen, a precursor or a large ligand, or was on Mo or a silicide.", "That check is of clean faces. Among spectators only two values were checked, water's binding among O on Ru and CO's barrier to burning among O on Rh (with 0.44 of a layer, against the measured 0.5), and the mean absolute error was 0.18 eV (20% of the mean size) in rev-vdW-DF2, 0.33 (37%) in r²SCAN+rVV10, 0.18 (21%) in optB88-vdW and 0.27 (30%) in RPBE. These are too few for a pass.", "A lower arrangement may exist. A fragment that is no step's reactant has seldom had such a start.", "Of 161 random states and tops on covered faces, a search twice as long from another seed found one lower by over 0.1 eV for 29 (18%), by 1.12 eV at most, and only a higher one for 25. It found one for 1 of the 2 that had none.", "In 14 random cases with no spin in the narrower cells, VASP's r²SCAN+rVV10 gave the saddles' heights over their two ends within 0.008 eV of this program's on average (1.0% of their mean size), and 0.04 eV at worst."], "outcome": "The top is a saddle that was converged on DFT's forces, with a negative curvature along its mode. DFT relaxations from its two sides gave the structures before and after it. Those could stop at 0.05 eV/Å, so either may be a shelf and no true minimum.", "top_above_the_reactants_eV": {"covered": {"rev-vdW-DF2": 0.94, "r²SCAN+rVV10": 0.92, "optB88-vdW": 1.14, "RPBE": 1.82, "range": "0.90 eV, 75% of their mean size (0.22 eV without RPBE)"}, "clean": {"rev-vdW-DF2": 0.31, "r²SCAN+rVV10": 0.26, "optB88-vdW": 0.38, "RPBE": 0.31}}, "top_above_the_free_molecule_eV": {"covered": {"rev-vdW-DF2": 0.71, "r²SCAN+rVV10": 0.68, "optB88-vdW": 0.82, "RPBE": 1.94, "range": "1.26 eV, 121% of their mean size (0.14 eV without RPBE)", "signs": "agree"}, "clean": {"rev-vdW-DF2": -1.12, "r²SCAN+rVV10": -1.28, "optB88-vdW": -0.92, "RPBE": -0.44}}, "top_above_the_products_eV": {"covered": {"rev-vdW-DF2": 0.66, "r²SCAN+rVV10": 0.74, "optB88-vdW": 0.49, "RPBE": 0.79, "range": "0.30 eV, 45% of their mean size (0.25 eV without RPBE)"}, "clean": {"rev-vdW-DF2": 0.29, "r²SCAN+rVV10": 0.31, "optB88-vdW": 0.24, "RPBE": 0.22}}, "reaction_energy_eV": {"covered": {"rev-vdW-DF2": 0.28, "r²SCAN+rVV10": 0.18, "optB88-vdW": 0.65, "RPBE": 1.03, "range": "0.85 eV, 159% of their mean size (0.47 eV without RPBE)", "signs": "agree"}, "clean": {"rev-vdW-DF2": 0.02, "r²SCAN+rVV10": -0.05, "optB88-vdW": 0.14, "RPBE": 0.09}}, "rise_of_the_top_from_the_clean_face_eV": {"rev-vdW-DF2": 1.83, "r²SCAN+rVV10": 1.96, "optB88-vdW": 1.74, "RPBE": 2.37, "range": "0.63 eV, 32% of their mean size (0.22 eV without RPBE)", "signs": "agree"}, "rates": {"about": "By transition-state theory, at kT/h over the highest in free energy of the top and the two sides, with no tunnelling, diffusion or count of equivalent paths. Where two fragments meet, a constant is per site, and is to be multiplied by both coverages. The adsorbate's atoms vibrate harmonically on a rigid slab, with imaginary modes and those under 50 cm⁻¹ raised to that, which understates the entropy of what is loosely bound. They leave out the layer's own vibrations and the entropy of its arrangements.", "°C": [200, 300, 400], "forward": {"rev-vdW-DF2_zero_point_change_to_the_top_eV": -0.05, "rev-vdW-DF2_prefactor_over_the_top_at_300_°C_per_s": "4.9e+10", "log10_rate_constant_per_s": {"rev-vdW-DF2": [1.3, 2.9, 4.1], "r²SCAN+rVV10": [1.4, 3.0, 4.2], "optB88-vdW": [-0.8, 1.2, 2.6], "RPBE": [-8.1, -4.8, -2.5], "range": [9.5, 7.8, 6.7], "range_without_RPBE": [2.2, 1.8, 1.6]}}, "backward": {"rev-vdW-DF2_zero_point_change_to_the_top_eV": 0.0, "rev-vdW-DF2_prefactor_over_the_top_at_300_°C_per_s": "1.1e+13", "log10_rate_constant_per_s": {"rev-vdW-DF2": [6.0, 7.3, 8.2], "r²SCAN+rVV10": [5.1, 6.5, 7.5], "optB88-vdW": [7.8, 8.8, 9.5], "RPBE": [4.6, 6.1, 7.2], "range": [3.2, 2.7, 2.3], "range_without_RPBE": [2.7, 2.3, 2.0]}}, "from_the_gas": {"about": "Of an ideal gas that is trapped at every collision, and then either leaves or takes this step, on 15 sites a nm². It assumes a free way to where the path begins, which may be a ready hole in the layer, so the real chance may be orders of magnitude lower.", "collisions_per_site_and_s_at_10_Pa": [12000.0, 11000.0, 10000.0], "log10_chance_per_collision_if_the_way_in_is_free": {"rev-vdW-DF2": [-11.4, -10.0, -9.0], "r²SCAN+rVV10": [-11.1, -9.7, -8.7], "optB88-vdW": [-12.6, -11.0, -9.8], "RPBE": [-24.5, -20.8, -18.2], "range": [13.4, 11.1, 9.5], "range_without_RPBE": [1.5, 1.3, 1.1]}}}, "in_rev-vdW-DF2": {"apart": {"SiH3CH3*": "it lies clear of the slab", "SiH2CH3*": "Si to 2 Mo and 2 Si; H to 1 Mo (×2)", "H*": "H to 2 Mo"}, "along_the_path": {"before": {"eV_against_the_top_on_the_structures_mesh": -0.38, "parting_Si5–H7_Å": 1.58, "bonded": "Si to 1 Mo; H to 1 Mo"}, "top": {"eV_against_the_top_on_the_structures_mesh": 0.0, "parting_Si5–H7_Å": 2.35, "bonded": "Si to 1 Mo; H to 1 Mo"}, "after": {"eV_against_the_top_on_the_structures_mesh": -0.04, "parting_Si5–H7_Å": 2.7, "bonded": "Si to 1 Mo; H to 2 Mo"}}, "at_the_top": {"bonds_to_the_slab_Å": {"Si5–Mo(s)": [2.69], "H7–Mo(s)": [1.78]}, "own_bonds_Å": {"C1–H2": 1.1, "C1–H3": 1.1, "C1–H4": 1.1, "C1–Si5": 1.89, "Si5–H6": 1.5, "Si5–H8": 1.49}, "bader_charge_e": -0.27, "bader_charges_e": {"C1": -0.7, "H2": 0.02, "H3": 0.01, "H4": 0.01, "Si5": 2.0, "H6": -0.65, "H7": -0.31, "H8": -0.65}, "work_function_eV": {"the_layer_alone": 5.41, "with_it": 5.29}, "wavenumbers_cm-1": "526i 83 124 158 197 210 238 430 454 644 664 682 838 880 915 1218 1400 1403 1606 2122 2173 2939 3016 3045", "to_the_nearest_spectators_Å": ["H8–Br(l) 2.81", "H4–Br(l) 2.93", "H7–Br(l) 3.11"], "structure_Å": "C1 0.00 0.00 3.28; H2 0.35 -0.26 4.29; H3 -0.04 1.09 3.20; H4 -1.01 -0.41 3.15; Si5 1.21 -0.80 2.08; H6 1.04 -2.28 2.27; H7 0.91 1.04 0.65; H8 2.59 -0.51 2.56; Mo(s) 0.99 -0.27 -0.55; Br(l) 5.16 0.16 1.63; Br(l) -2.71 1.46 1.68; Br(l) -0.16 3.80 1.61"}}, "notes": ["SiH3CH3* is bound differently on the clean face (Si to 2 Mo and 2 Si; H to 1 Mo (×2)), so the two faces' values are of unlike states.", "In RPBE the reactant lies above the free molecule at this structure, so barriers and rates from that state mean little there."], "run_times": ["a search for a fragment's layers with the learned potential PET-MAD (92 atoms): 2,892 s on 16 vCPUs (AMD EPYC).", "anneals by molecular dynamics, and relaxations with a learned potential, and not DFT (82 atoms): 86 s on one shared H100.", "relaxations with a learned potential, and not DFT (82 atoms): 2 s on one shared H100.", "rev-vdW-DF2 relaxation of a slab in our DFT code, 5 runs (82 atoms): 75 to 226 s each on 16 vCPUs (AMD EPYC, Intel Xeon).", "rev-vdW-DF2 single point on a slab in our DFT code, with a search for lower electronic states, 4 runs (82 to 90 atoms): 21 to 463 s each on 16 vCPUs (AMD EPYC, Intel Xeon).", "a search for a fragment's poses with the learned potential PET-MAD (80 atoms): 609 s on 16 vCPUs (AMD EPYC).", "a search for a step's saddles with the learned potential PET-MAD, 2 runs (80 to 90 atoms): 1,213 to 1,647 s each on 16 vCPUs (AMD EPYC).", "a search for a fragment's poses among spectators with the learned potential PET-MAD (90 atoms): 699 s on 16 vCPUs (AMD EPYC).", "rev-vdW-DF2 search for a saddle and its ends in our DFT code, with the learned potential PET-MAD choosing the steps (90 atoms): 516 s on 16 vCPUs (AMD EPYC).", "r²SCAN+rVV10 single point on a slab in our DFT code, with a search for lower electronic states, 2 runs (82 to 90 atoms): 125 to 344 s each on 16 vCPUs (AMD EPYC).", "optB88-vdW single point on a slab in our DFT code, with a search for lower electronic states, 2 runs (82 to 90 atoms): 44 to 73 s each on 16 vCPUs (AMD EPYC).", "RPBE single point on a slab in our DFT code, with a search for lower electronic states, 2 runs (82 to 90 atoms): 86 s each on 16 vCPUs (Intel Xeon).", "rev-vdW-DF2 force constants of an adsorbate by finite differences in our DFT code, 2 runs (90 atoms): 399 to 531 s each on 16 vCPUs (AMD EPYC, Intel Xeon)."]}